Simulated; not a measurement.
{"property": "capture of carriers at a defect's level", "host": "silicon", "formula": "Si", "space_group": "Fd-3m", "defect": "Sn on a site of Si next to Zn on a site of Si", "symbol": "Sn_Si–Zn_Si", "level": "(-1/-2)", "series": ["Capture at the levels of Sn_Si–Zn_Si in silicon", "Capture at the (-1/-2) level of Sn_Si in silicon, alone and with a neighbouring defect", "Capture at the (-1/-2) level of Zn_Si in silicon, alone and with a neighbouring defect"], "method": "Every value is calculated by DFT, and not measured, in our plane-wave PAW DFT code. Each is under its method's name: the screened hybrid HSE06; DD-r²SCAN, which is r²SCAN with a share of 1/ε∞ = 0.089 of unscreened exact exchange; the middle-range hybrid HISS; or plain r²SCAN, whose gap is too narrow. The cell has 216 sites, on r²SCAN's lattice, with a shifted 2×2×2 k-mesh and smooth cutoffs centred on 300 eV (HSE06 and HISS) and 360 eV (DD-r²SCAN and r²SCAN). Each charge's start came from a search of many sites, shapes and spins in r²SCAN and HSE06, on an earlier build. HSE06 relaxed those starts. To find two states that a downhill path joins, one charge's structure is then given the other charge and relaxed. Each method relaxed both states at those spins, and followed each along the line through the minima, with closed shells kept unpolarised. Lower electronic states were searched for at both minima's structures, and not at the other points. The points take a looser SCF tolerance than the default, which moved a test's energy by under 0.2 meV. Where the carrier leaves its orbital on the defect, the difference of the two curves is extended as a straight line. Levels have Kumagai and Oba's correction (Phys. Rev. B 89, 195205), and count from that method's own band edges. Cross-sections follow Alkauskas, Yan and Van de Walle (Phys. Rev. B 90, 075202), on each method's anharmonic curves. All take HSE06's electron–phonon coupling with the bands within 26 meV of the edge, uncorrected for the cell's charge, and a point charge's Sommerfeld factor at HSE06's harmonic mean mass. That analysis is by our own code. There is no spin–orbit coupling, dispersion term, vibrational entropy or narrowing of the gap by vibrations.", "lab_check": {"result": "This kind missed most of the marks that were set before it was compared with measurements. Only its levels passed. The figures are HSE06's, mostly for Si, Ge and GaN, and no gate oxide or silicon nitride was checked.", "levels": "Passed in HSE06 and DD-r²SCAN, and missed in the other two. 55 of 57 were found, and missed by 0.13 eV on average (10% of the gap), and by up to 0.67. DD-r²SCAN's missed by 0.13, HISS's by 0.18 and r²SCAN's by 0.28. Differences within a host missed by 0.14 eV, which is 90% of their mean size, though those over 0.2 eV had the right sign in 93% of pairs. The only three in oxides (Ga₂O₃ and ZnO) were all about 0.4 eV too shallow (34 to 71% of their depth). HSE06's gaps of GaN and AlN are 8% too narrow, and the other hybrids' 5 to 16% too wide. Oxides' gaps may be further off.", "relaxation_energies": "Missed. 20 were too large by 0.17 eV on average (53% of the measured mean), as an offset and not a factor, and the other hybrids' were larger still. In GaN about 0.07 eV of that comes from how the measured ones are defined. Changes within a host were good to 28%, and those over 0.1 eV had the right sign in 96% of pairs. Ten phonon energies were 37% too low, largely as they leave out the ions beyond the cell.", "light": "Missed. All 16 energies were too low, by 0.45 eV on average (17%; DD-r²SCAN's missed by 12% and HISS's by 11%) and by up to 1.3 in ZnO, though changes over 0.2 eV within a host all had the right sign. Ten widths in GaN were within 11% on average, but their order was unreliable.", "cross_sections": "Missed badly. 30 of 44 got a value. The 16 that release under three times their relaxation energy were off by a median factor of 10, and by up to 10⁵. The other 14 were off by a median factor of about 6,000, and by up to 10¹⁰ or more, nearly all too low, as were all 7 at attractive centres.", "barriers": "Missed. The cross-sections' own had a value for only 11, which missed by 0.02 eV on average, or as much as their size. Of the 16 classical barriers on the curves, 8 were under 0.1 eV, and the rest were 0.12 to 2.3 eV. So a high barrier or a small cross-section here doesn't show that the real capture is slow."}, "known_error": "A random sample, of 69 levels of 25 defects, was repeated in HSE06 in a cell about twice as large, at one k-point. In gaps over 2 eV the levels moved by 0.3% of the gap on average, the relaxation energies by 1.5% of their mean and the barriers by 5% of theirs. In narrower gaps those were 1.3%, 7% and 27%, the last mostly in a few cases. Cross-sections typically moved under twofold, but at worst by over 10⁵ (in Ge). By the later, fuller set of those repeats, about one in nine distances between the minima, and one in seven Huang–Rhys factors, moved by 10% or more. Searching 26 crossings in all coordinates changed their barriers by about 20% of their mean, and lowered 5 by over 0.1 eV. In a small cell, VASP's HSE06 repeated 172 sums of the two relaxation energies to 0.3% of their mean in the wider gaps, and to 0.5% in the narrower. In one more it ended in another electronic state, and was 55% higher. A barrier that rests on an extended curve is rough. Searching 61 defects again, with three times the random moves, found a lower state at 7 of their 183 stable charges (4%).", "definitions": "Q is the mass-weighted distance along the straight line from the higher charge's minimum (x = 0) to the lower's (x = 1). A charge's relaxation energy is its energy at the other's structure above its own minimum. Its phonon energy is from the cell's curvature along Q about that minimum, and its Huang–Rhys factor counts the phonons in its relaxation. A barrier on the curves is the least classical energy at which the two states meet, with the carrier at its band's edge. Tunnelling or a crossing off the line can make a real activation energy far lower, and a repulsive centre's field adds to it. Marcus's is (released − λ)²/4λ, for the mean relaxation energy λ, where the two are within twofold. A capture is inverted if it releases more than the final charge's relaxation energy. Light's energies are vertical ones, between the level and that band's edge. They're given where they lie in the gap and both charges keep the carrier on the defect, and don't show that it glows. A width is at half height, for a Gaussian. It takes one vibration along the line for all those in the cell, and so is narrower than they would give wherever soft and stiff ones both take part. A cross-section is for direct capture by many phonons alone, into one final structure, and is the coefficient over √(3kT/m), with the density-of-states mass. It leaves out capture through excited or hydrogen-like states, other vibrations, Auger capture and light, so a real one can be far larger. The carrier is taken to be in its band, though many oxides trap holes by themselves. A host's atom between the sites, with an empty site beside it, has sometimes just swung aside by about 1 Å, with its bonds whole. A small v is a vacancy.", "band_gap_eV": {"HSE06": 1.14, "DD-r²SCAN": 1.15, "HISS": 1.42, "r²SCAN": 0.77}, "level_above_valence_band_eV": {"HSE06": 0.94, "DD-r²SCAN": 0.92, "HISS": 1.12, "r²SCAN": 0.73}, "distance_between_the_minima_u½Å": {"HSE06": 1.51, "DD-r²SCAN": 1.43, "HISS": 1.56, "r²SCAN": 1.34}, "longest_move_of_an_atom_Å": {"HSE06": 0.07, "DD-r²SCAN": 0.07, "HISS": 0.08, "r²SCAN": 0.06}, "states": [{"charge": -1, "net_spin_μB": 1, "structure_in_HSE06": "One Sn lies on a 4-fold site of Si, with 3 Si at 2.54 Å and 1 Zn at 2.66 Å. One Zn lies 0.35 Å from a 4-fold site of Si, with 3 Si at 2.33 Å and 1 Sn at 2.66 Å. Those two atoms are 2.66 Å apart.", "relaxation_energy_eV": {"HSE06": 0.14, "DD-r²SCAN": 0.13, "HISS": 0.16, "r²SCAN": 0.11}, "phonon_energy_meV": {"HSE06": 22, "DD-r²SCAN": 23, "HISS": 23, "r²SCAN": 22}, "Huang_Rhys_factor": {"HSE06": 6.2, "DD-r²SCAN": 5.7, "HISS": 6.9, "r²SCAN": 4.9}}, {"charge": -2, "net_spin_μB": 0, "structure_in_HSE06": "One Sn lies on a 4-fold site of Si, with 1 Zn at 2.53 Å and 3 Si at 2.53 Å. One Zn lies on a 4-fold site of Si, with 3 Si at 2.33 Å and 1 Sn at 2.53 Å. Those two atoms are 2.53 Å apart.", "relaxation_energy_eV": {"HSE06": 0.14, "DD-r²SCAN": 0.14, "HISS": 0.17, "r²SCAN": 0.12}, "phonon_energy_meV": {"HSE06": 24, "DD-r²SCAN": 24, "HISS": 25, "r²SCAN": 24}, "Huang_Rhys_factor": {"HSE06": 6.1, "DD-r²SCAN": 5.6, "HISS": 6.7, "r²SCAN": 4.8}}], "electron_capture": {"reaction": "Sn_Si–Zn_Si(-1) + e⁻ → Sn_Si–Zn_Si(-2)", "centre": "repulsive", "energy_released_eV": {"HSE06": 0.2, "DD-r²SCAN": 0.22, "HISS": 0.3, "r²SCAN": 0.05}, "barrier_on_the_curves_eV": {"HSE06": 0.01, "DD-r²SCAN": 0.01, "HISS": 0.03, "r²SCAN": 0.01}, "Marcus's_barrier_eV": {"HSE06": 0.01, "DD-r²SCAN": 0.02, "HISS": 0.03, "r²SCAN": 0.01}, "emitted_light_eV": {"HSE06": 0.05, "DD-r²SCAN": 0.09, "HISS": 0.13}, "absorbed_light_that_frees_the_carrier_eV": {"HSE06": 0.33, "DD-r²SCAN": 0.35, "HISS": 0.45, "r²SCAN": 0.16}, "direct_multiphonon_cross_section_at_300_K_cm²": {"HSE06": 1.6e-17, "DD-r²SCAN": 1.3e-17, "HISS": 1.1e-17, "r²SCAN": 4.4e-18}, "its_range_among_the_hybrids_in_decades": 0.2, "in_HSE06": {"coupling_eV_per_u½Å": 0.0045, "coupling_taken_at": "Sn_Si–Zn_Si(-2)", "Sommerfeld_factor_at_300_K": 0.034, "coefficient_at_300_K_cm³_per_s": 3.3e-10, "cross_section_cm²": {"150 K": 6.9e-18, "450 K": 2.1e-17}, "its_activation_energy_near_300_K_eV": 0.02}}, "hole_capture": {"reaction": "Sn_Si–Zn_Si(-2) + h⁺ → Sn_Si–Zn_Si(-1)", "centre": "attractive", "energy_released_eV": {"HSE06": 0.94, "DD-r²SCAN": 0.92, "HISS": 1.12, "r²SCAN": 0.73}, "barrier_rests_on_an_extended_curve_in": "HSE06, DD-r²SCAN, HISS and r²SCAN", "barrier_on_the_curves_eV": {"HSE06": 1.87, "DD-r²SCAN": 1.67, "HISS": 2.48, "r²SCAN": 1.11}, "Marcus's_barrier_eV": {"HSE06": 1.14, "DD-r²SCAN": 1.18, "HISS": 1.42, "r²SCAN": 0.84}, "emitted_light_eV": {"HSE06": 0.8, "DD-r²SCAN": 0.79, "HISS": 0.96, "r²SCAN": 0.62}, "its_width_at_0_K_eV": {"HSE06": 0.13, "DD-r²SCAN": 0.13, "HISS": 0.14, "r²SCAN": 0.12}, "absorbed_light_that_frees_the_carrier_eV": {"HSE06": 1.08, "DD-r²SCAN": 1.06, "HISS": 1.29}, "doubts_on_the_cross_section": "In HSE06 the capture releases over three times its relaxation energy, where one vibration gives far too little, and other routes usually take over. An attractive centre often captures much faster through its hydrogen-like states.", "direct_multiphonon_cross_section_at_300_K_cm²": {"HSE06": "under 1e-24", "DD-r²SCAN": "under 1e-24", "HISS": "under 1e-24", "r²SCAN": 9.4e-23}, "in_HSE06": {"coupling_eV_per_u½Å": 0.02, "coupling_taken_at": "Sn_Si–Zn_Si(-1)", "Sommerfeld_factor_at_300_K": 14.0}}, "agreement_between_methods": {"the_level_lies": {"in the gap's upper half": "HSE06, DD-r²SCAN, HISS and r²SCAN"}, "the_lower_barrier_on_the_curves_is": {"the electron's": "HSE06, DD-r²SCAN, HISS and r²SCAN"}, "the_electron's_capture_is": {"inverted": "HSE06, DD-r²SCAN and HISS", "not inverted": "r²SCAN"}, "the_hole's_capture_is": {"inverted": "HSE06, DD-r²SCAN, HISS and r²SCAN"}, "range_of_λ_among_the_hybrids_as_percent_of_its_mean": 20}, "atoms_in_HSE06": {"orbital_that_takes_the_carrier": "By Löwdin's projections at x = 0.5 and one k-point, which can make like atoms differ, it has 41% on Sn1 (mostly p), and 8% on the half of the atoms that is furthest from the defect.", "bonds_and_near_distances_that_change_most_Å_from_-1_to_-2": ["Sn1–Zn1 2.660 → 2.526", "Si9–Si1 2.352 → 2.328", "Si7–Si2 2.352 → 2.328", "Si3–Si8 2.352 → 2.328", "Si10–Si6 2.350 → 2.328", "Si5–Si11 2.350 → 2.328"], "columns": "atom | place at x = 0, in Å from the defect's middle | move to x = 1, in Å | moments at x = 0 and 1, in μB", "nearest_atoms": ["Sn1 | -0.77 0.77 0.77 | 0.04 -0.04 -0.04 | 0.29 0.00", "Zn1 | 0.77 -0.77 -0.77 | -0.04 0.04 0.04 | 0.14 0.00", "Si1 | 1.94 0.87 -1.94 | 0.02 -0.05 -0.02 | 0.03 0.00", "Si2 | -0.87 -1.94 -1.94 | 0.05 -0.02 -0.02 | 0.03 0.00", "Si3 | 1.94 -1.94 0.87 | 0.01 -0.01 -0.05 | 0.03 0.00", "Si4 | -2.24 -0.69 2.24 | -0.01 0.06 0.01 | 0.04 0.00", "Si5 | 0.69 2.24 2.24 | -0.06 0.01 0.01 | 0.04 0.00", "Si6 | -2.24 2.24 -0.69 | -0.01 0.01 0.06 | 0.04 0.00", "Si7 | 0.52 -3.28 -3.29 | 0.00 -0.02 -0.02 | 0.03 0.00", "Si8 | 3.29 -3.29 -0.52 | 0.02 -0.02 0.00 | 0.03 0.00", "Si9 | 3.29 -0.52 -3.29 | 0.02 0.00 -0.02 | 0.03 0.00", "Si10 | -3.53 3.53 0.78 | -0.02 0.02 0.01 | 0.03 0.00", "Si11 | -0.78 3.53 3.53 | -0.01 0.02 0.02 | 0.03 0.00"]}, "curves_in_HSE06": {"columns": "x | Q in u½Å | the cell's energy in eV above its own minimum, of Sn_Si–Zn_Si(-1) | of Sn_Si–Zn_Si(-2). Brackets mark a point that the curve leaves out, as one charge's electrons are changing their state there or before it, and a dash one that wasn't obtained.", "points": ["-4.83 | -7.31 | 2.548 | –", "-3.43 | -5.20 | 1.377 | (2.113)", "-2.19 | -3.31 | 0.586 | (1.246)", "-1.02 | -1.55 | 0.133 | 0.550", "0.00 | 0.00 | 0.000 | 0.144", "0.25 | 0.38 | 0.008 | 0.083", "0.50 | 0.76 | 0.033 | 0.038", "0.75 | 1.13 | 0.076 | 0.010", "1.00 | 1.51 | 0.136 | 0.000", "1.97 | 2.99 | 0.555 | 0.155", "2.88 | 4.36 | (1.030) | 0.631", "3.73 | 5.64 | – | 1.437", "4.54 | 6.86 | – | 2.648"]}, "host_crystal": {"primitive_cell_Å": ["0.0000 2.7221 -2.7221", "-2.7221 -2.7221 0.0000", "0.0000 2.7221 2.7221"], "supercell_matrix": [[-3, -6, -3], [-3, 0, 3], [-3, 0, -3]], "nearest_image_Å": 16.3, "means_over_directions_in_HSE06": {"optical_permittivity": 11.22, "static_permittivity": 11.2}, "masses_of_one_band_and_valley_in_HSE06": {"electron": {"density_of_states": 0.32, "harmonic_mean": 0.26}, "hole": {"density_of_states": 0.57, "harmonic_mean": 0.22}}}, "run_times": ["HSE06 relaxation and search for lower electronic states in our DFT code, 3 runs (216 atoms): 27 to 35 s each on one H100.", "HSE06 in our DFT code: both charges' relaxations, the points of both curves, and the searches for lower electronic states (216 atoms): 254 s on one H100.", "HSE06 relaxation of the perfect supercell, and band edges in the primitive cell, in our DFT code (216 atoms): 23 s on one H200.", "HSE06 electron–phonon couplings with the band edges in our DFT code (216 atoms): 232 s on one H100.", "DD-r²SCAN in our DFT code: both charges' relaxations, the points of both curves, and the searches for lower electronic states (216 atoms): 420 s on one H100.", "DD-r²SCAN relaxation of the perfect supercell, and band edges in the primitive cell, in our DFT code (216 atoms): 19 s on one H200.", "HISS in our DFT code: both charges' relaxations, the points of both curves, and the searches for lower electronic states (216 atoms): 280 s on one H100.", "HISS relaxation of the perfect supercell, and band edges in the primitive cell, in our DFT code (216 atoms): 29 s on one H100.", "r²SCAN in our DFT code: both charges' relaxations, the points of both curves, and the searches for lower electronic states (216 atoms): 2,830 s on 32 vCPUs (AMD EPYC 9755).", "r²SCAN relaxation of the perfect supercell, and band edges in the primitive cell, in our DFT code (216 atoms): 34 s on 32 vCPUs (AMD EPYC)."]}